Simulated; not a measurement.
{"formula": "C", "crystal": "diamond", "space_group": "Fd-3m", "property": "how much a point defect lowers the lattice thermal conductivity", "of": {"defect": "Pt on C's site", "site": "8a (0.125, 0.125, 0.125)", "charge": 0, "unpaired_electrons": 0, "masses_amu": {"Pt": 195.1, "C": 12.0}, "1e20_per_cm3_as_percent_of_the_atoms": 0.056}, "method": {"programs": "VASP 6.6.1, with our own scripts for the relaxations and force constants", "steps": ["The defect's spin and starting structure were taken from a separate search of ours in VASP, among several structures. By that search's energies in r²SCAN, set against HSE06's band edges, this is its stable charge for Fermi levels from 2.64 to 3.77 eV above the valence-band top, in a gap of 5.3 eV.", "The aim was to relax it in r²SCAN in supercells of 64 and 216 sites, and in HSE06 and PBEsol in 64, and to take its force constants from moving the nearby atoms by ±0.02 Å, for its scattering of phonons. The runs have a cutoff of 420 eV and one k-point, away from Γ, but for r²SCAN's relaxation in the small supercell, which has 4 symmetric ones."], "sites_in_the_supercells": {"small": 64, "large": 216}}, "no_result": "Relaxed in r²SCAN, in the small supercell, its highest filled level lies only 0.04 eV below the lowest empty one of that spin. Its vibrations would then mix those levels, which force constants don't describe.", "structure": {"host": {"cell_in_Å": {"r²SCAN": {"a": 3.561}, "HSE06": {"a": 3.543}, "PBEsol": {"a": 3.555}}, "sites_in_r²SCAN": [["C", "8a", 0.125, 0.125, 0.125]], "origin_choice": 2, "starting_structure": "a measured one from the Crystallography Open Database"}}, "run_times": ["r²SCAN relaxation in VASP, 2 runs (64 atoms): 169 to 532 s each on 32 vCPUs (AMD EPYC, Intel Xeon).", "r²SCAN relaxation in VASP (64 atoms): 93 s on 16 vCPUs (AMD EPYC)."]}